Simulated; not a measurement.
{"formula": "HoRh2Ge2", "space_group": "I4/mmm", "property": "electron–phonon coupling and superconductivity", "method": {"name": "Harmonic phonons and their coupling to the electrons by linear response in r²SCAN, without spin–orbit coupling, and then the isotropic Eliashberg equations, with an assumed μ* of 0.13, the conventional value (arXiv:cond-mat/9604124), which we take at the phonons' root mean square energy", "program": "our DFT code", "known_error": "In our tests on 39 superconductors it gave 0.3 to 5.5 times the measured transition temperature, and typically 1.3 times, on 20 its λ was typically 1.5 times the value inferred from experiment, and a few metals that hardly superconduct, or don't, got transitions of up to 12 K, but no crystal in those tests has 4f moments."}, "notes": ["The mesh of phonons stands for a supercell 12 Å wide. The electrons' smearing of 0.4 eV, with which the phonons were calculated, can hide a weak charge-density wave. For the sums over the Fermi surface, the phonons and their coupling were interpolated onto a much denser mesh.", "The 4f moments of Ho, which would break the pairs and could remove any transition, are left out.", "Our own script gets the gap at 0 K, which is Δ and not 2Δ, from the isotropic transition by Mitrović's fit, the coherence length from that gap, and the penetration depth from λ and the plasma energy, as means over directions for a crystal without defects.", "The remaining notes are on the crystal's structure and ground state.", "Ho is calculated as trivalent, with its 4f electrons held in the core, so their moment and levels are left out. Its PAW file is pslibrary's, regenerated with an added f projector that was set by agreement with VASP."], "caution": "Some of these results are doubtful; see the notes after them.", "structure": {"cell": {"a": 4.097, "c": 10.261}, "sites": [["Ho", "2a", 0, 0, 0], ["Rh", "4d", 0, 0.5, 0.25], ["Ge", "4e", 0, 0, 0.3786]], "relaxed_in": "r²SCAN", "starting_structure": "a calculated one from the Materials Project"}, "values": {"electron_phonon_coupling_lambda": 0.42, "lambda_by_the_element_that_moves": {"Ho": 0.11, "Rh": 0.17, "Ge": 0.15}, "three_lowest_branches_share_of_lambda_percent": 27, "most_strongly_coupled_share_of_the_zone_that_gives_half_of_lambda_percent": 33, "superconducting_temperature_without_4f_moments_K": 0.43, "superconducting_temperature_at_other_mu_star_without_4f_moments_K": {"0.10": 0.92, "0.16": 0.16}, "superconducting_temperature_anisotropic_without_4f_moments_K": 0.73, "superconducting_temperature_by_mcmillans_formula_without_4f_moments_K": 0.51, "superconducting_temperature_by_allen_and_dynes_formula_without_4f_moments_K": 0.52, "superconducting_gap_without_4f_moments_meV": 0.066, "london_penetration_depth_without_4f_moments_nm": 56, "coherence_length_without_4f_moments_nm": 1000, "sommerfeld_coefficient_with_phonon_enhancement_mJ_per_K2_per_mol_of_formula_units": 9.0, "states_of_both_spins_at_fermi_level_per_eV_per_atom": 0.54, "plasma_energy_eV": 4.2, "root_mean_square_fermi_speed_1e6_m_per_s": 0.46, "coupling_weighted_logarithmic_mean_phonon_energy_meV": 16, "coupling_weighted_root_mean_square_phonon_energy_meV": 20, "lambda_times_mean_square_phonon_energy_meV2": 160, "phonon_energy_below_which_half_of_lambda_lies_meV": 15, "highest_phonon_energy_meV": 36}, "ground_state": {"method": "r²SCAN", "program": "our DFT code", "energy_above_hull_meV_per_atom": 0, "magnetic_order_without_4f_moments": "none"}, "notes_on_the_results": {"notes": ["The density of states is averaged over much less than 0.1 eV, and a mean over that range differs from it.", "The anisotropic transition temperature is from equations that let the gap vary over the Fermi surface, and follow the density of states away from the Fermi level. At a quarter of that temperature, the middle 90% of the states at the Fermi level have gaps of 0.009 to 0.133 meV, a spread of 126% of their mean. With a transition under 1 K, that spread is unsure, and isn't among the values.", "With an eighth of the points on the mesh for the Fermi surface, λ comes out within 1%, and the transition within 0.1 K. The density of states on the mesh for the Fermi surface is 5% above the converged one, so λ is probably about as much too high. The figure that is given for the states at the Fermi level is the converged one, and not the mesh's. The phonons' own mesh wasn't refined. At q = (0.5, 0, 0.5) in the reciprocal axes of the cell that is given, where a distortion would double the primitive cell, the phonons are merely interpolated, so an instability there could be missed.", "A run warned that the anisotropic equations gave gaps of both signs. An assumed μ* can then stand for too little repulsion, so their transition temperature may be too high."]}, "run_times": {"this_property": ["Our DFT code, r²SCAN single point, 2 runs (5 atoms): 7 s (128 k-points) and 11 s (972 k-points) on 4 vCPUs (Intel Xeon).", "Our DFT code, r²SCAN relaxation (5 atoms, 512 k-points, 2 steps): 5 s on 4 vCPUs (Intel Xeon 6975P-C).", "Our DFT code, r²SCAN DFPT electron–phonon coupling with its ground state, Boltzmann resistivity and Eliashberg equations (5 atoms, 432 k-points, 16-point q-mesh, 8,192-point fine k- and q-mesh): 38 min on 16 vCPUs (AMD EPYC).", "Together these used 10 vCPU-hours."]}}